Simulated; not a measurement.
{"formula": "CoAs2", "space_group": "Pnnm", "property": "electron–phonon coupling and superconductivity", "method": {"name": "An attempt at harmonic phonons and their coupling to the electrons by linear response in r²SCAN, without spin–orbit coupling", "program": "dft", "known_error": "In our tests, several metals that have been made had an imaginary phonon in PBEsol, and of the 48 that didn't, three had one in r²SCAN."}, "notes": ["The remaining notes are on the crystal's structure and ground state.", "A measured crystal that otherwise matches it is reported with a distortion to a lower symmetry, which the calculated one lacks.", "A real form can lie above another if it is made at high pressure or temperature. DFT can also misrank two forms, as r²SCAN puts rutile above anatase, and hcp Co above bcc.", "r²SCAN puts the magnetic metals Cr, Fe and Co too low in energy beside many of their compounds, so one that has been made can seem unstable, most of all where that element is among its competing phases."], "structure": {"cell": {"a": 5.068, "b": 5.857, "c": 3.103}, "sites": [["Co", "2a", 0, 0, 0], ["As", "4g", 0.1874, 0.3655, 0]], "relaxed_in": "r²SCAN", "starting_structure": "a calculated one from the Materials Project"}, "values": {"electron_phonon_coupling_lambda": null, "superconducting_temperature_K": null}, "ground_state": {"method": "r²SCAN", "program": "dft", "energy_above_hull_meV_per_atom": 20, "magnetic_order": "none"}, "notes_on_the_results": {"notes": ["No value is given. In r²SCAN it has an imaginary harmonic phonon, of 19.5i meV at q = (0.5, 0, 0.5) in the reciprocal axes of the cell that is given. The crystal may distort, or be held by its atoms' own motion, or the functional may be wrong. Over the two modes of that frequency, Co has 79% of the atoms' mean square displacement and As 21%. That displacement is 79% along c and 19% along a. Of the mean square motion between Co and its nearest neighbours (As), 11% is along the bonds and the rest across them.", "The remaining notes are on the crystal's structure and ground state.", "The crystal lies 20 meV per atom above another structure of this formula, a measured one (COD 9009908) in space group P2_1/c."]}, "run_times": {"this_property": ["r²SCAN single point, 2 runs (6 atoms): 7 s (108 k-points) and 17 s (924 k-points) on 4 vCPUs (AMD EPYC).", "r²SCAN relaxation (6 atoms, 420 k-points, 2 steps): 16 s on 4 vCPUs (AMD EPYC).", "r²SCAN DFPT electron–phonon coupling with its ground state, Boltzmann resistivity and Eliashberg equations, stopped early after an imaginary phonon (6 atoms, 432 k-points, 16-point q-mesh): 1.8 min on 60 vCPUs (Intel Xeon).", "Together these used 1.9 vCPU-hours."]}}